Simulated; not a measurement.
{"formula": "YbCu4Ag", "space_group": "F-43m", "property": "electric field gradients and quadrupole couplings", "method": {"name": "r²SCAN", "program": "dft", "known_error": "In our tests on 74 crystals, 83 quadrupole couplings of various elements lay typically 10% from the measured ones, and within 25% four times in five, though small ones can be far off."}, "notes": ["The gradients are for atoms at rest. Vzz is the tensor's principal value of largest size. A coupling is the size of eQVzz/h, for the isotope's tabulated quadrupole moment Q (Stone, IAEA, INDC(NDS)-0833, 2021).", "Spin–orbit coupling is left out, which can move the gradients at and beside Yb. In our tests it moved some heavy elements' by next to nothing, and Bi's in Bi₂Se₃ by over half.", "The remaining notes are on the crystal's structure and ground state.", "r²SCAN binds trivalent Yb too weakly, by about 0.6 eV for each Yb atom beyond its usual error, and divalent YbCl₂ by 0.4, in our tests against measurement. It also puts Yb's filled 4f levels too high, which narrows the gap of a compound of divalent Yb or closes it."], "caution": "The crystal's structure or ground state is in some doubt; see the notes after the results.", "values": {"sites": {"Yb": {"Vzz_1e21_V_per_m2": 0.0}, "Cu": {"Vzz_1e21_V_per_m2": -4.3, "asymmetry": 0.0, "Vzz_axis": "along ⟨111⟩", "isotope": "63Cu", "quadrupole_coupling_size_MHz": 22.9, "highest_NQR_line_MHz": 11.4}, "Ag": {"Vzz_1e21_V_per_m2": 0.0}}}, "structure": {"cell": {"a": 7.068}, "sites": [["Yb", "4a", 0, 0, 0], ["Cu", "16e", 0.6241, 0.6241, 0.6241], ["Ag", "4c", 0.25, 0.25, 0.25]], "relaxed_in": "r²SCAN", "starting_structure": "a calculated one from the Materials Project"}, "ground_state": {"method": "r²SCAN", "program": "dft", "energy_above_hull_meV_per_atom": 0, "magnetic_order": "none"}, "notes_on_the_results": {"notes": ["Among the atoms of Cu, Vzz lies along 4 different directions.", "By Löwdin's projections, Cu's d orbitals hold 9.76 electrons, and dxy + dx²−y² − (dxz + dyz)/2 − dz² is +0.02, with z along the axis of Vzz. These counts move charge from anions to cations, so they compare only between sites with like neighbours, and to about 0.03 electron. A positive imbalance makes Vzz more positive, but uneven p orbitals, which aren't counted, often outweigh it.", "The remaining notes are on the crystal's structure and ground state.", "Spin–orbit coupling takes the ground state's density of states at the Fermi level from 0.71 to 1.09 per eV per atom. So large a change may come from a sharp peak, and is then unreliable."]}, "run_times": {"this_property": ["r²SCAN single point with electric field gradients, 2 runs (6 atoms): 25 s (13×13×13 k-mesh) and 48 s (17×17×17 k-mesh) on 4 vCPUs (AMD EPYC).", "r²SCAN single point (6 atoms, 1,024 k-points): 16 s on 4 vCPUs (AMD EPYC).", "Together these used 5.9 vCPU-minutes."]}}